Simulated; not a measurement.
{"formula": "Ca5Ag2", "space_group": "C2/c", "property": "Bader charges", "method": {"name": "r²SCAN, with Bader's analysis of the density", "program": "our DFT code", "known_error": "In our tests on over 100 crystals, our DFT code's and VASP's mean charges of an element differed by 0.01 e in the median, and by about 0.3 e at most, in perchlorates, where our DFT code's match a calculation with all the electrons."}, "notes": ["Sites are numbered by element in the order of the structure's list, and are given only where an element's atoms differ by 0.05 e or more.", "A Bader charge is not an oxidation state: in a salt it's usually smaller, and in an alloy it also counts how the atoms share the space.", "Our own script averages the atoms' charges, and gives any maximum of the density on a bond between two like atoms of a non-metal or metalloid to those atoms.", "Electrons between the atoms, as in an electride, count as an atom's unless the density has a maximum there."], "values": {"mean_charges_e": {"Ca": 1.14, "Ag": -2.85}, "charges_of_unlike_sites_e": {"Ca1": 1.21, "Ca2": 1.18, "Ca3": 1.06}, "mean_basin_volumes_Å3": {"Ca": 21.3, "Ag": 63.3}}, "structure": {"cell": {"a": 17.22, "b": 6.956, "c": 7.859, "beta": 97.5}, "sites": [["Ca", "4e", 0, 0.0811, 0.25], ["Ca", "8f", 0.0918, 0.3905, 0.9228], ["Ca", "8f", 0.2188, 0.0808, 0.3134], ["Ag", "8f", 0.1094, 0.2029, 0.5786]], "relaxed_in": "r²SCAN", "starting_structure": "a calculated one from the Alexandria database"}, "ground_state": {"method": "r²SCAN", "program": "our DFT code", "energy_above_hull_meV_per_atom": 2, "magnetic_order": "none"}, "run_times": {"this_property": ["Our DFT code, r²SCAN single point with Bader charges (14 atoms, 192 k-points): 19 s on 16 vCPUs (AMD EPYC)."]}}